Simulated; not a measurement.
{"formula": "BaAg2GaF8", "space_group": "P-1", "property": "lattice thermal conductivity", "of": {"temperature_K": 600}, "method": {"name": "the phonons' Boltzmann equation by relaxation times, with three-phonon and isotope scattering but none by spins, and wave-like tunnelling between branches, on forces from r²SCAN", "program": "The DFT code and phono3py 4.13, with our own scripts for the force constants", "known_error": "In our tests near 300 K, some in PBEsol, crystals that were too anharmonic for this method or had imaginary modes came out at 0.3 to 4 times the measured value."}, "notes": ["The crystal is taken as perfectly ordered, and any mixing of its elements on one kind of site, as in a solid solution, would usually lower the conductivity, and greatly if their masses differ widely.", "The forces are those of the antiferromagnetic state that was calculated, at 0 K. Heat that the spins carry is left out, and so is their scattering of phonons. That scattering would lower the lattice's part, above all where the spins are disordered. In our test at 300 K, MnF₂, MnO and MnTe, and NiO and Fe₂O₃ with a U, came out at 0.7 to 1.4 times their measured conductivities, but Cr₂O₃ at 3.4 times.", "An element's sites are numbered in the order in which the structure lists them.", "Wavevectors q are in the reciprocal axes of the conventional cell.", "The remaining notes are on the crystal's structure and ground state.", "r²SCAN can choose the wrong magnetic order, or give one to a crystal that really has none."], "caution": "Some of these results are doubtful; see the notes after them.", "structure": {"cell": {"a": 4.735, "b": 5.32, "c": 7.274, "alpha": 99.31, "beta": 94.76, "gamma": 90.19}, "sites": [["Ag", "2i", 0.4461, 0.4751, 0.7384], ["Ba", "1a", 0, 0, 0], ["Ga", "1b", 0, 0, 0.5], ["F", "2i", 0.1003, 0.7563, 0.292], ["F", "2i", 0.1949, 0.8284, 0.6783], ["F", "2i", 0.3125, 0.2162, 0.4824], ["F", "2i", 0.4765, 0.2619, -0.0019]], "relaxed_in": "r²SCAN", "starting_structure": "a calculated one from the Alexandria database"}, "values": {"conductivity_W_per_m_K": null}, "ground_state": {"method": "r²SCAN", "program": "dft", "energy_above_hull_meV_per_atom": 77, "magnetic_order": "antiferromagnetic", "kind_of_order_is_decided_in_this_method": false}, "notes_on_the_results": {"notes": ["The conductivity isn't settled, since the fitted force constants give imaginary phonons, among them one of 6i cm⁻¹ at q = (2/11, 1/9, 1/7) (in the Brillouin zone of P-1), with 31% of its kinetic energy on F (12% on F3), 30% on Ag and 29% on Ba, which may be the fit's error or a real instability.", "With the imaginary modes simply left out, phono3py gives 0.71 W/(m K) at 600 K, as a mean over directions, with principal values from 0.61 to 0.83. That is by relaxation times and tunnelling, and without four-phonon scattering. It may be far off, and counts as no value. In our test in DFT, five real crystals with modes of up to 110i cm⁻¹ came out at 0.3 to 1.9 times their measured conductivities.", "Its harmonic spectrum, by frozen waves, leaves it unsettled whether any mode is imaginary.", "The remaining notes are on the crystal's structure and ground state.", "Started from a learned potential's guess instead, DFT relaxes the crystal into another form, with space group P-1 and 13.76 Å³ per atom, which is 10 meV per atom lower, and which the energy above the hull doesn't count.", "The magnetic order is undecided, since the lowest states are too close to rank with confidence.", "The gap depends on the order: in r²SCAN and on the same k-points, another state, with a net moment of 1.0 μB per formula unit, has a gap that is 0.13 eV narrower.", "Without a U, the gap in r²SCAN of a compound with moments on an open d shell can be several times too narrow."]}, "run_times": {"this_property": ["Drawing of randomly displaced supercells: 2 s on 4 vCPUs (AMD EPYC).", "r²SCAN single point, 74 runs (spin-polarised): from 55 s (72 atoms, 18 k-points) to 19 min (120 atoms, 40 k-points) on 16 vCPUs, summing to 5.1 h.", "PBEsol+U single point, 4 runs (24 atoms, spin-polarised): from 5 s (30 k-points) to 23 s (128 k-points) on 16 vCPUs, summing to 51 s.", "PBEsol+U single point, 2 runs (24 atoms, 16 k-points, spin-polarised, light settings): 18 to 22 s each on 4 vCPUs (Intel Xeon).", "PBEsol+U search for the lowest filling of the orbitals, 2 runs (24 atoms, 8 k-points, spin-polarised, light settings): 16 to 35 s each on 4 vCPUs (Intel Xeon).", "PBEsol+U relaxation (24 atoms, 63 k-points, spin-polarised, 8 steps): 55 s on 16 vCPUs (Intel Xeon).", "PBEsol+U single point with band energies, 3 runs (24 atoms, 112 k-points, spin-polarised): from 41 s (bands at 30 k-points) to 80 s (bands at 215 k-points) on 16 vCPUs (Intel Xeon), summing to 2.9 min.", "phono3py, harmonic phonons, after a fit of force constants to given forces (12 atoms, 693 q-points): 3.5 min on 16 vCPUs (AMD EPYC).", "phono3py, phonon Boltzmann transport by relaxation times with three-phonon scattering, after a fit of force constants to given forces (12 atoms, 693 q-points): 8.6 min on 16 vCPUs (AMD EPYC).", "Together these used 86 vCPU-hours."]}}